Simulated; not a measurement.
{"formula": "Li3BS3", "space_group": "Pnma", "property": "Seebeck coefficient against doping and temperature", "of": {"carriers": "holes"}, "method": {"name": "Boltzmann equation at a constant relaxation time, on HSE06's bands with spin–orbit coupling, as our own script fitted them to its levels and r²SCAN's", "program": "Our DFT code and BoltzTraP2 26.3.1", "known_error": "In our only tests with gaps over 1 eV in r²SCAN, on three oxides and TiCoSb, whose gaps reach 2.2 eV, it fell short of all 14 measured coefficients, typically by a third. Our checks add no k-points between the lines that a note describes, so a value can occasionally be off by several times what they show, above all where many bands cross near an edge, as in a supercell."}, "notes": ["Each mass is that of one parabolic band with as many holes and the same conductivity or Seebeck coefficient.", "The values without an axis are for grains of all orientations side by side.", "While one sign of carrier conducts, the coefficient depends on how the relaxation time changes with energy, and not on its length. The second set of values has scattering in proportion to the density of states, which in doped crystals missed measurements by more, nearly always falling short, and sometimes had the wrong sign.", "Doping only moves the Fermi level in the static crystal's bands, which is crude at 10²¹ per cm³. Phonon drag and polarons are left out, and whether the crystal can be so doped or so heated isn't calculated.", "The remaining notes are on the crystal's structure and ground state.", "The gap in r²SCAN is typically 20 to 30% too narrow, by our tests."], "caution": "Some of these results are doubtful; see the notes after them.", "structure": {"cell": {"a": 8.117, "b": 10.099, "c": 6.164}, "sites": [["Li", "4c", 0.0045, 0.25, 0.0479], ["Li", "8d", 0.17, 0.5095, 0.6039], ["B", "4c", 0.3809, 0.25, 0.8824], ["S", "4c", 0.2976, 0.25, 0.1584], ["S", "8d", 0.078, 0.5939, 0.2417]], "relaxed_in": "r²SCAN", "starting_structure": "a measured one from the Crystallography Open Database"}, "values": {"net_doping_per_cm3": [1e+18, 1e+19, 1e+20, 1e+21], "seebeck_coefficient_microvolt_per_K": {"300 K": [639, 442, 252, 100], "600 K": [738, 540, 343, 158], "900 K": [780, 581, 384, 189]}, "seebeck_coefficient_with_scattering_by_density_of_states_microvolt_per_K": {"300 K": [565, 368, 178, 47], "600 K": [668, 470, 275, 102], "900 K": [727, 528, 331, 146]}, "seebeck_coefficient_by_axis_microvolt_per_K": {"a": {"300 K": [614, 417, 227, 91], "600 K": [731, 533, 338, 165], "900 K": [793, 595, 398, 211]}, "b": {"300 K": [651, 453, 263, 106], "600 K": [741, 542, 345, 155], "900 K": [775, 576, 378, 180]}, "c": {"300 K": [632, 435, 244, 95], "600 K": [736, 538, 342, 162], "900 K": [783, 585, 387, 195]}}, "conductivity_over_relaxation_time_1e18_per_ohm_m_s": {"300 K": [0.017, 0.17, 1.7, 14], "600 K": [0.013, 0.13, 1.3, 11], "900 K": [0.01, 0.1, 1.0, 9.1]}, "conductivity_over_relaxation_time_by_axis_1e18_per_ohm_m_s": {"a": {"300 K": [0.004, 0.04, 0.37, 2.4], "600 K": [0.0026, 0.026, 0.25, 2.1], "900 K": [0.0021, 0.021, 0.2, 1.8]}, "b": {"300 K": [0.024, 0.24, 2.4, 21], "600 K": [0.019, 0.19, 1.9, 17], "900 K": [0.015, 0.15, 1.5, 13]}, "c": {"300 K": [0.024, 0.24, 2.3, 17], "600 K": [0.017, 0.17, 1.7, 15], "900 K": [0.014, 0.14, 1.3, 12]}}, "fermi_level_below_the_valence_band_top_eV": {"300 K": [-0.13, -0.07, 0.0, 0.09], "600 K": [-0.32, -0.2, -0.08, 0.06], "900 K": [-0.54, -0.36, -0.18, 0.02]}, "conductivity_mass_in_electron_masses": {"300 K": [1.6, 1.6, 1.7, 2.1], "600 K": [2.1, 2.2, 2.2, 2.5], "900 K": [2.8, 2.8, 2.8, 3.1]}, "seebeck_mass_in_electron_masses": {"300 K": [3.1, 3.1, 3.2, 3.6], "600 K": [3.3, 3.3, 3.3, 3.3], "900 K": [3.1, 3.1, 3.0, 2.9]}, "highest_power_factor_over_relaxation_time_1e10_W_per_m_K2_s": {"300 K": 15, "600 K": 28, "900 K": 32}, "doping_at_that_power_factor_per_cm3": {"300 K": 5e+20, "600 K": 8e+20, "900 K": 1e+21}, "seebeck_coefficient_at_that_power_factor_microvolt_per_K": {"300 K": 135, "600 K": 173, "900 K": 189}, "gap_of_these_bands_eV": 4.13}, "ground_state": {"method": "r²SCAN", "program": "our DFT code", "energy_above_hull_meV_per_atom": 0, "magnetic_order": "none"}, "notes_on_the_results": {"notes": ["The bands are r²SCAN's, corrected by a fit to HSE06's own levels at 36 k-points. Near the edges the fit misses a point that is left out of it by about 2 meV, on average.", "The bands have a gap of 4.13 eV, against a gap of 3.47 eV in r²SCAN with spin–orbit coupling.", "Within 0.3 eV of their top, the valence bands have maxima at a point near k = (0, 0, 0.33) (2 valleys) and at a point near k = (0.5, 0, 0.37) (2 valleys, 0.07 eV lower). Here k is in the reciprocal axes of the conventional cell. Valleys with a barrier of under 15 meV between them count as one. Where two bands cross, the interpolation can make the crossing look like a valley.", "The sums count the calculated bands' states within 1.2 eV of the band edges, with BoltzTraP2's limit on the Fermi function's argument (fd._FD_XMAX) set to 60. For the second set, our script finds the mean squared velocity at each energy in bins of 0.005 meV, on up to eight randomly shifted k-meshes.", "BoltzTraP2 interpolated the bands from 567 k-points that symmetry leaves distinct, and misses further points near the edges by about 2 meV. The crystal's lattice planes lie up to 10.1 Å apart, so each k-point near a band edge was put on a line of 16 across the zone, at right angles to those planes. As a check, the sums were repeated with lines of half as many, and with a Fourier series that is smoother from one line to the next, each time with other random shifts. That changes the given tables of Seebeck coefficients and conductivities by 2% or less, with a coefficient's size taken as at least 86 μV/K and at most 500.", "The highest power factor is sought among the dopings of 10¹⁷ to 10²¹ per cm³ that give the coefficient the carriers' own sign, and leave the Fermi level within 0.5 eV of the gap. At 900 K it is still rising at one of those limits.", "The remaining notes are on the crystal's structure and ground state.", "Only estimates put some other structures of this formula higher, so one may still be lower. They rest partly on a stored DFT result in ABINIT's r²SCAN, shifted by a fit to the scale of our DFT code's r²SCAN, and partly on a structure that a learned potential relaxed, and DFT didn't."]}, "run_times": {"this_property": ["Our DFT code, r²SCAN+SOC single point with band energies, 4 runs (28 atoms, 24 k-points): from 12 s (bands at 6 k-points) to 60 s (bands at 94 k-points) on 16 vCPUs, summing to 2.0 min.", "Gaussian-process model of a hybrid's correction to the bands, 3 runs: 1 to 2 s each on 4 vCPUs (Intel Xeon), summing to 5 s.", "Our DFT code, HSE06+SOC single point with band energies, 2 runs (28 atoms, 12 k-points, light settings): 1.9 min (bands at 18 k-points) and 2.0 min (bands at 12 k-points) on 32 vCPUs.", "Our DFT code, r²SCAN+SOC single point with band energies, 4 runs (28 atoms, 24 k-points): from 59 s to 7.3 min (both of those: bands at 111 k-points) on 16 vCPUs (Intel Xeon), summing to 20 min.", "BoltzTraP2, band interpolation and Boltzmann transport, 3 runs (28 atoms, 18 bands): from 17 s (302 irreducible k-points) to 23 s (567 irreducible k-points) on 4 vCPUs (AMD EPYC), summing to 60 s.", "BoltzTraP2, band interpolation and search for valleys (28 atoms, 18 bands, 131 irreducible k-points): 3 s on 4 vCPUs (AMD EPYC).", "Together these used 8.0 vCPU-hours."]}}